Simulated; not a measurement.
{"material": "amorphous SiO₂/largely crystalline HfO₂ with an oxide layer of W, at 10.9×10¹⁴ cations/cm²", "family": "thinner and thicker dipole layers between amorphous silica and largely crystalline hafnia", "design": {"dopant": "W", "codopant": null, "share": 50, "cations": 12}, "added_cations_1e14_per_cm2": {"W": 10.88}, "method": "Learned potentials made this structure. NEP89 quenched the two films, and PET-MAD relaxed them, and then, with every mass set to 25 u, melted the middle of the stack at 5000 K, held it at 3200 K for 4.5 ps, cooled it to 1400 K in 9 ps and then to 100 K, and relaxed it. r²SCAN at 500 eV (PAW, Γ point, dipole correction) then relaxed it for up to 12 steps, towards 0.12 eV/Å. Atoms tagged 0 stayed where the potentials put them, and those tagged 2 moved as one body. The undoped stacks' and crystalline oxides' values were calculated beforehand in the DFT code, with the same PAW files. A threshold shift is the vacuum step of a blank, which is the same stack with a layer of HfO₂, less this stack's. Each film's order is measured by the strongest Bragg peak of its outermost 12 cations, which is 1 in a perfect crystal. With only that many atoms, even a glass has a sizeable peak by chance. They are mostly atoms that are held during the melt, so either film can be less ordered nearer the layer. A cell counts only if a chain of bonds to oxygen joins the silica to the hafnia. By our own rule, a bond is within 1.25 times the sum of two covalent radii, or 3.1 Å for Ag, Cd, Hg, Tl, Pb, Bi and Po. This test wasn't applied to the blank's cells, or to those of the check against measurements. The blank's layer has as many cations as this one. What HSE06 adds to the blank is taken from a blank with eight.", "check_against_measurements": "At this dose the method failed its check. With La, Al and Y, mean shifts from the blank were 0.37 V off, where predicting no shift gives 0.29, though the three came out in the measured order. From the stack with no layer, which wasn't the check's zero, they were 0.20 V off. The measured values were interpolated or scaled from other doses, and the other elements and quantities are unchecked at this one. No measured shift was compared for W.", "limits": "There is no silicon channel, gate metal or fixed charge, and the layer was put at the interface by hand. The potentials have no explicit long-range electrostatics. PET-MAD's energies favour large dipoles more than r²SCAN's do, so it probably exaggerates differences between layers. The slab's free faces can set its gap. The melt's height is fixed by an assumed volume for each oxide, which the added thickness mostly repeats.", "zero_of_the_shifts": "The blank only adds HfO₂ to HfO₂, which should shift nothing, yet its vacuum step lies 0.41 ± 0.05 V from that of the stack with no layer, for an unknown cause. So the zero of these shifts is unsure by about that much, and those from the blank were mostly more negative than the measured ones. This layer's mean shift is negative from the blank and positive from the stack with no layer, so the calculation doesn't show which way it moves a threshold.", "threshold_shift_of_all_cells_V": {"mean": -0.392, "standard_error": 0.086, "cells": 108, "mean_from_the_stack_with_no_layer": 0.01}, "r2SCAN": {"vacuum_step_hafnia_less_silica_eV": -1.553, "slab_gap_eV": 2.405, "highest_filled_state_shares": {"O": 0.97, "Si": 0.0, "Hf": 0.0, "W": 0.03}, "lowest_empty_state_shares": {"O": 0.38, "Si": 0.01, "Hf": 0.01, "W": 0.6}, "threshold_shift_V": -0.12, "largest_force_left_eV_per_angstrom": 0.119, "dopants": {"W": {"effective_coordination_number": 4.62, "oxygen_bond_angstrom": 1.841, "share_of_its_oxygens_on_Si": 0.17, "share_of_its_oxygens_on_Hf": 0.39}}, "strongest_Bragg_peak_of_the_outermost": {"Hf": 1.0, "Si": 0.56}, "fewest_bonds_to_cut_to_part_the_films": 4, "Si_O_Si_bridges": 44, "oxygens_on_one_Si": 8, "O_O_bonds": 0}, "structure_from_the_learned_potentials": {"cell_angstrom": [10.5, 10.5, 33.0], "elements": "O O O O O Si Si O Si Si Si Si O O O O O O Si O O O Si O Si Si O Si Si O O O O O O Si O O O O Si O O O O Si Si Si O O O Si Si Si O O O O O O O Si O O O Si O O Si Si O O Hf O O O Hf Hf O O O O Hf O O Hf O O Hf O Hf O O O Hf O O O O O Hf Hf O O O O O O O Hf O O O O O O O Hf Hf Hf Hf O O O O O Hf O O Hf Hf O O Hf Hf O O Hf Hf O Hf Hf O O W W O O O O O O O W O O W O W O O W O O O W O O W O O O O W O W W O O O O O O W O O O O O O O O", "tags": "000111011101001011000011101100111010001100010100101011000010011110001111122112112121112111222211122221122222211211121122211122222212112112111221111111111111111111111111111111111111111111111111", "positions_angstrom": [[0.65, 7.372, 8.772], [7.923, 1.244, 9.0], [8.606, 9.774, 5.987], [1.331, 1.33, 11.516], [3.159, 10.16, 10.71], [8.107, 6.434, 10.089], [7.054, 9.508, 6.43], [6.948, 5.932, 11.147], [8.111, 2.808, 9.348], [6.092, 4.527, 11.159], [3.577, 5.791, 7.362], [3.614, 9.015, 13.593], [9.646, 9.429, 8.295], [1.666, 3.479, 5.435], [8.92, 7.83, 10.278], [0.365, 2.667, 7.534], [8.605, 3.893, 12.581], [4.743, 4.864, 10.361], [6.63, 6.561, 7.165], [2.725, 1.775, 7.057], [2.504, 6.864, 6.763], [7.392, 6.573, 8.61], [1.815, 2.861, 11.674], [9.294, 5.334, 10.388], [4.462, 2.779, 13.002], [6.426, 0.661, 8.738], [5.652, 0.233, 10.099], [9.61, 4.029, 11.298], [10.016, 9.482, 6.727], [9.395, 3.806, 5.663], [9.448, 2.813, 10.248], [0.558, 3.843, 11.974], [4.753, 9.652, 12.607], [0.58, 0.2, 6.544], [6.829, 1.645, 16.354], [1.262, 1.297, 7.547], [8.175, 3.65, 7.976], [7.003, 2.709, 5.736], [6.909, 3.414, 10.284], [5.552, 3.948, 12.603], [0.353, 3.848, 6.387], [1.536, 0.612, 8.975], [5.041, 6.431, 7.454], [4.641, 1.631, 11.904], [3.737, 4.37, 6.617], [2.228, 6.38, 12.885], [5.783, 1.675, 6.046], [3.136, 2.977, 6.052], [7.355, 0.541, 13.832], [4.432, 2.27, 5.318], [8.323, 10.142, 16.316], [7.929, 3.869, 6.389], [3.15, 4.87, 10.247], [1.624, 0.099, 10.489], [6.676, 9.743, 8.003], [6.801, 7.912, 6.26], [5.627, 1.62, 7.68], [6.175, 0.134, 5.604], [2.718, 3.356, 17.266], [0.434, 5.36, 7.004], [0.163, 8.031, 6.31], [10.199, 8.495, 9.514], [0.58, 9.355, 10.58], [5.466, 5.393, 19.039], [2.446, 5.72, 11.437], [0.928, 6.899, 7.216], [2.892, 5.455, 8.794], [7.207, 5.324, 6.278], [4.586, 0.136, 11.32], [9.03, 3.553, 14.109], [2.517, 3.374, 10.298], [0.642, 6.78, 13.233], [1.483, 0.526, 23.526], [1.578, 0.188, 25.669], [10.322, 8.293, 27.679], [6.769, 6.574, 23.984], [5.813, 7.177, 20.154], [3.326, 1.605, 26.152], [4.294, 7.976, 19.226], [10.107, 1.243, 24.004], [6.827, 0.235, 27.623], [6.897, 9.329, 24.148], [10.324, 6.853, 26.155], [7.351, 8.737, 20.225], [1.382, 1.209, 21.718], [7.772, 2.612, 22.353], [5.074, 7.968, 25.865], [3.64, 7.03, 23.961], [1.715, 7.882, 23.096], [2.882, 9.411, 23.574], [5.075, 9.441, 27.254], [8.586, 5.44, 25.669], [3.325, 0.236, 27.625], [8.572, 7.966, 25.867], [0.202, 1.14, 20.177], [6.128, 3.864, 23.248], [0.064, 6.81, 24.044], [6.821, 8.294, 27.682], [5.074, 2.719, 25.862], [6.826, 5.484, 27.624], [5.075, 4.191, 27.252], [4.981, 2.144, 23.36], [5.448, 8.467, 21.792], [10.328, 5.484, 27.629], [3.325, 5.486, 27.627], [3.326, 8.296, 27.679], [8.586, 0.188, 25.669], [1.577, 5.438, 25.67], [10.327, 0.234, 27.627], [8.776, 6.27, 23.447], [3.471, 4.096, 22.962], [8.575, 2.717, 25.867], [9.931, 6.499, 21.402], [1.738, 0.204, 19.261], [0.929, 4.044, 21.437], [1.574, 7.966, 25.868], [7.298, 4.07, 20.76], [6.138, 10.412, 21.011], [3.323, 6.856, 26.154], [6.822, 6.855, 26.155], [1.575, 9.441, 27.254], [2.305, 5.5, 14.314], [6.81, 0.391, 19.009], [4.278, 10.471, 20.067], [5.08, 0.192, 25.668], [10.327, 3.044, 27.676], [8.575, 9.44, 27.254], [6.823, 3.045, 27.678], [1.578, 2.716, 25.865], [1.577, 4.19, 27.254], [8.696, 10.043, 23.634], [3.327, 3.044, 27.678], [1.192, 5.272, 16.668], [9.3, 4.656, 20.615], [6.824, 1.607, 26.153], [9.301, 2.559, 20.876], [2.317, 6.306, 21.845], [8.578, 4.19, 27.253], [5.102, 5.535, 23.476], [6.896, 1.684, 24.034], [5.018, 9.001, 23.728], [10.326, 1.603, 26.152], [5.076, 5.441, 25.668], [3.191, 1.633, 24.077], [6.95, 3.432, 16.673], [3.785, 2.224, 16.251], [9.718, 7.748, 18.855], [5.935, 2.103, 21.388], [3.908, 8.989, 15.188], [2.879, 3.17, 12.864], [8.838, 4.444, 22.698], [10.084, 4.664, 14.621], [10.127, 5.029, 18.751], [8.582, 6.607, 17.805], [2.305, 5.157, 19.416], [7.229, 7.633, 17.613], [0.66, 6.172, 15.049], [2.147, 9.757, 13.79], [1.332, 4.29, 18.221], [4.615, 2.288, 14.535], [1.316, 7.763, 15.605], [5.612, 3.907, 19.994], [8.444, 2.578, 17.809], [7.691, 4.965, 17.488], [9.594, 2.045, 14.356], [8.877, 0.263, 14.552], [0.391, 10.235, 15.791], [6.016, 2.92, 18.629], [2.982, 9.389, 19.481], [7.696, 3.805, 15.035], [2.584, 9.221, 17.507], [2.207, 8.656, 20.92], [7.948, 6.326, 19.866], [9.056, 8.07, 20.628], [5.235, 3.821, 16.436], [2.574, 4.618, 21.443], [8.019, 0.769, 17.768], [5.032, 0.244, 22.715], [9.987, 9.56, 20.751], [5.147, 5.752, 21.468], [3.314, 7.55, 12.949], [7.94, 0.481, 22.0], [4.554, 1.211, 17.358], [2.029, 9.598, 15.764], [0.802, 2.727, 18.918], [2.542, 1.039, 15.764], [9.552, 9.566, 13.549], [9.514, 6.67, 16.251], [9.523, 0.377, 18.608], [3.844, 3.506, 20.456], [8.532, 8.131, 22.516], [0.273, 9.325, 23.343]]}, "structure_after_r2SCAN": {"cell_angstrom": [10.5, 10.5, 33.0], "elements": "O O O O O Si Si O Si Si Si Si O O O O O O Si O O O Si O Si Si O Si Si O O O O O O Si O O O O Si O O O O Si Si Si O O O Si Si Si O O O O O O O Si O O O Si O O Si Si O O Hf O O O Hf Hf O O O O Hf O O Hf O O Hf O Hf O O O Hf O O O O O Hf Hf O O O O O O O Hf O O O O O O O Hf Hf Hf Hf O O O O O Hf O O Hf Hf O O Hf Hf O O Hf Hf O Hf Hf O O W W O O O O O O O W O O W O W O O W O O O W O O W O O O O W O W W O O O O O O W O O O O O O O O", "tags": "000111011101001011000011101100111010001100010100101011000010011110001111122112112121112111222211122221122222211211121122211122222212112112111221111111111111111111111111111111111111111111111111", "positions_angstrom": [[0.65, 7.372, 8.772], [7.923, 1.244, 9.0], [8.606, 9.774, 5.987], [1.375, 1.418, 11.49], [3.199, 10.229, 10.789], [8.178, 6.473, 10.039], [7.054, 9.508, 6.43], [7.077, 5.968, 11.142], [8.174, 2.797, 9.337], [6.205, 4.587, 11.073], [3.577, 5.791, 7.362], [3.96, 9.158, 13.582], [9.646, 9.429, 8.295], [1.666, 3.479, 5.435], [8.961, 7.87, 10.288], [0.365, 2.667, 7.534], [8.834, 4.038, 12.47], [4.967, 4.892, 10.093], [6.63, 6.561, 7.165], [2.725, 1.775, 7.057], [2.504, 6.864, 6.763], [7.392, 6.573, 8.61], [1.953, 2.919, 11.653], [9.385, 5.373, 10.215], [4.547, 2.897, 12.948], [6.426, 0.661, 8.738], [5.663, 0.268, 10.079], [9.766, 4.101, 11.134], [10.016, 9.482, 6.727], [9.395, 3.806, 5.663], [9.561, 2.832, 10.164], [0.744, 3.995, 11.764], [5.044, 9.83, 12.582], [0.58, 0.2, 6.544], [7.276, 1.993, 16.249], [1.262, 1.297, 7.547], [8.175, 3.65, 7.976], [7.003, 2.709, 5.736], [7.043, 3.403, 10.345], [5.537, 4.116, 12.49], [0.353, 3.848, 6.387], [1.536, 0.612, 8.975], [5.041, 6.431, 7.454], [4.697, 1.758, 11.841], [3.737, 4.37, 6.617], [2.65, 6.525, 12.828], [5.783, 1.675, 6.046], [3.136, 2.977, 6.052], [7.722, 0.812, 13.718], [4.432, 2.27, 5.318], [8.722, 10.445, 16.201], [7.929, 3.869, 6.389], [3.372, 4.881, 10.189], [1.661, 0.145, 10.502], [6.676, 9.743, 8.003], [6.801, 7.912, 6.26], [5.627, 1.62, 7.68], [6.175, 0.134, 5.604], [3.161, 3.668, 17.175], [0.434, 5.36, 7.004], [0.163, 8.031, 6.31], [10.24, 8.525, 9.514], [0.635, 9.382, 10.578], [5.97, 5.834, 18.906], [2.845, 5.77, 11.438], [0.928, 6.899, 7.216], [2.892, 5.455, 8.794], [7.207, 5.324, 6.278], [4.648, 0.246, 11.311], [9.362, 3.833, 13.979], [2.799, 3.37, 10.338], [1.089, 7.041, 13.13], [2.042, 1.017, 23.352], [2.149, 0.694, 25.495], [10.893, 8.8, 27.505], [7.321, 7.057, 23.81], [6.313, 7.636, 19.982], [3.896, 2.111, 25.978], [4.783, 8.425, 19.102], [10.663, 1.744, 23.823], [7.398, 0.741, 27.449], [7.474, 9.793, 24.003], [10.894, 7.36, 25.981], [7.879, 9.167, 20.051], [1.92, 1.687, 21.545], [8.332, 3.083, 22.2], [5.645, 8.474, 25.691], [4.208, 7.52, 23.793], [2.278, 8.377, 22.93], [3.443, 9.902, 23.399], [5.646, 9.947, 27.08], [9.157, 5.946, 25.495], [3.896, 0.742, 27.451], [9.142, 8.472, 25.693], [0.705, 1.539, 20.043], [6.664, 4.329, 23.07], [0.62, 7.298, 23.866], [7.392, 8.8, 27.508], [5.645, 3.225, 25.688], [7.397, 5.99, 27.45], [5.646, 4.697, 27.078], [5.549, 2.594, 23.198], [6.01, 8.914, 21.643], [10.898, 5.991, 27.455], [3.896, 5.992, 27.453], [3.896, 8.802, 27.505], [9.157, 0.694, 25.495], [2.148, 5.944, 25.496], [10.898, 0.74, 27.453], [9.334, 6.753, 23.283], [3.978, 4.62, 22.857], [9.146, 3.223, 25.693], [10.468, 6.959, 21.21], [2.312, 0.726, 19.116], [1.444, 4.533, 21.349], [2.145, 8.472, 25.694], [7.844, 4.499, 20.574], [6.677, 10.863, 20.863], [3.894, 7.362, 25.98], [7.393, 7.361, 25.981], [2.146, 9.947, 27.08], [2.664, 5.681, 14.248], [7.35, 0.839, 18.886], [4.812, 10.898, 19.949], [5.65, 0.698, 25.494], [10.898, 3.55, 27.502], [9.146, 9.946, 27.08], [7.394, 3.551, 27.504], [2.149, 3.223, 25.691], [2.148, 4.696, 27.08], [9.254, 10.524, 23.468], [3.898, 3.55, 27.504], [1.585, 5.528, 16.484], [9.838, 5.095, 20.468], [7.395, 2.113, 25.979], [9.852, 3.008, 20.74], [2.871, 6.798, 21.66], [9.149, 4.696, 27.079], [5.658, 6.006, 23.318], [7.477, 2.153, 23.868], [5.592, 9.458, 23.571], [10.897, 2.109, 25.978], [5.647, 5.947, 25.494], [3.746, 2.128, 23.896], [7.355, 3.792, 16.568], [4.185, 2.466, 16.203], [10.183, 8.171, 18.646], [6.476, 2.554, 21.24], [4.253, 9.182, 15.17], [2.932, 3.185, 12.933], [9.361, 4.922, 22.538], [10.428, 4.964, 14.416], [10.602, 5.462, 18.586], [9.022, 6.978, 17.671], [2.792, 5.566, 19.26], [7.677, 8.015, 17.485], [1.001, 6.44, 14.921], [2.508, 9.942, 13.734], [1.805, 4.671, 18.091], [4.92, 2.456, 14.456], [1.706, 8.011, 15.527], [6.129, 4.354, 19.872], [8.905, 2.987, 17.639], [8.096, 5.358, 17.362], [9.947, 2.339, 14.266], [9.246, 0.544, 14.43], [0.758, 10.504, 15.669], [6.474, 3.342, 18.506], [3.479, 9.852, 19.356], [8.065, 4.158, 14.921], [2.93, 9.52, 17.463], [2.696, 9.146, 20.797], [8.471, 6.753, 19.723], [9.582, 8.504, 20.439], [5.629, 4.083, 16.279], [3.095, 5.09, 21.32], [8.526, 1.163, 17.605], [5.618, 0.698, 22.587], [10.527, 9.992, 20.543], [5.705, 6.207, 21.315], [3.727, 7.696, 12.914], [8.502, 0.938, 21.824], [4.996, 1.502, 17.326], [2.379, 9.835, 15.696], [1.249, 3.158, 18.833], [2.938, 1.262, 15.764], [9.906, 9.837, 13.43], [9.911, 6.981, 16.072], [10.076, 0.824, 18.386], [4.364, 3.96, 20.366], [9.085, 8.6, 22.334], [0.831, 9.813, 23.169]]}, "notes_on_the_results": {"note": "This is one small cell. Its step scatters from cell to cell by 0.6 to 1.2 V, depending on the layer, so only the mean of many is a prediction. A state's shares are as the DFT code divides it among the atoms, and another division would give other shares. In 25 of the 108 cells in the mean, cutting 3 bonds or fewer would part the two films. The other 83 have a mean shift of −0.36 ± 0.10 V."}, "run_times": ["melt and quench of 2 cells with the learned potential PET-MAD, 64 runs (192 atoms): 2,823 to 6,207 s each on 4 vCPUs (AMD EPYC, Intel Xeon).", "r²SCAN relaxation, 128 runs (192 atoms): 179 to 1,510 s each on 16 vCPUs (AMD EPYC, Intel Xeon).", "HSE06 single point, 4 runs (192 atoms): 663 to 1,367 s each on 16 vCPUs (AMD EPYC, Intel Xeon)."]}